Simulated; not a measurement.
{"formula": "PbCuAsS3", "space_group": "Pmn2_1", "property": "relaxed structure and ground state", "method": {"name": "r²SCANh", "program": "dft", "in_general": "The crystal is relaxed with density functional theory in a plane-wave PAW code, using r²SCANh, a hybrid of r²SCAN with a tenth of exact exchange, with spin. DFT starts from a learned potential's guess (PET-MAD or PET-OMat) where that lies near the starting structure, and from the starting structure too where the guess goes far. A few collinear magnetic orders are tried wherever a moment survives, and the relaxation keeps the starting symmetry unless such an order lowers it. All this is at 0 K, for perfectly ordered crystals, without zero-point energy, spin–orbit coupling, a Hubbard U or long-range dispersion forces. Here r²SCAN relaxes each crystal first and searches its magnetic orders. r²SCANh then relaxes it again on a coarser k-mesh, and its energy is corrected to the usual mesh by the change that r²SCAN shows between the two. That leaves an error of about 2 meV per atom in an insulator, and up to 20 in a metal. Where both functionals give a crystal no moments and a gap of over 0.15 eV, and r²SCAN shows that the coarser mesh displaces its structure, that is corrected in the same way.", "caveats": ["Spin–orbit coupling, which is left out, may narrow this gap. In our tests on 186 insulators with lead, pooled over methods from PBE and r²SCAN to hybrids and G₀W₀, it took 0.3 eV off the gap in the median, and up to 1.4."]}, "structure": {"cell": {"a": 7.605, "b": 8.147, "c": 8.957}, "sites": [["Pb", "2a", 0, 0.0469, 0], ["Pb", "2a", 0, 0.4195, 0.3086], ["Cu", "4b", 0.2389, 0.2265, 0.7297], ["As", "2a", 0, 0.0002, 0.4659], ["As", "2a", 0, 0.5669, 0.8814], ["S", "2a", 0, 0.2466, 0.5809], ["S", "2a", 0, 0.7174, 0.0981], ["S", "4b", 0.2246, 0.0467, 0.3044], ["S", "4b", 0.2273, 0.3963, 0.9373]], "relaxed_in": "r²SCANh", "starting_structure": "a measured one from the Crystallography Open Database", "before_relaxation": {"space_group": "Pmn2_1", "cell": {"a": 7.634, "b": 8.076, "c": 8.737}, "sites": [["Pb", "2a", 0, 0.0537, 0], ["Pb", "2a", 0, 0.421, 0.3134], ["Cu", "4b", 0.2411, 0.2257, 0.7348], ["As", "2a", 0, 0.0041, 0.4646], ["As", "2a", 0, 0.5632, 0.8809], ["S", "2a", 0, 0.2515, 0.5863], ["S", "2a", 0, 0.722, 0.0997], ["S", "4b", 0.2247, 0.0587, 0.3013], ["S", "4b", 0.2294, 0.3958, 0.9507]]}}, "values": {"volume_Å3_per_atom": 23.12, "density_g_per_cm3": 5.29, "formation_energy_eV_per_atom": -0.418, "band_gap_eV": 1.67, "least_direct_gap_eV": 1.69, "magnetic_order": "none"}, "measured": ["Measured at an unlisted temperature: a = 7.634 Å, b = 8.076 Å and c = 8.737 Å (Edenharter et al., Zeitschrift für Kristallographie 131, 397, 1970; COD 9008199). The relaxed volume is 3.0% larger. In the measured cell, the relaxed fractional coordinates put every atom within 0.12 Å of its measured place."], "notes_on_the_results": {"notes": ["Relaxed PbCuAsS₃: space group Pmn2_1, 24 atoms in the primitive cell, 23.12 Å³ per atom, 5.29 g/cm³", "Neighbours: Pb1 has 7 S (3 at 2.82 to 2.84 and 4 at 3.22 to 3.38 Å) and 2 Cu at 3.36 Å. Pb2 has 4 S (2 at 2.81, 1 at 2.82 and 1 at 3.07 Å) [PbS₄, all to one side, with angles of 80, 85, 95 and 158°; 2 more S at 3.48 Å]. Cu has 4 S at 2.26 to 2.35 Å and 1 Pb at 3.36 Å [CuS₄ tetrahedron, angles 103 to 114°]. As1 and As2 have 3 S at 2.26 to 2.30 Å [AsS₃ trigonal pyramid]. S1 has 1 As at 2.26 Å, 2 Cu at 2.26 Å and 1 Pb at 2.82 Å. S2 has 1 As at 2.30 Å, 2 Cu at 2.35 Å and 2 Pb at 2.82 and 3.07 Å. S3 and S4 have 1 As at 2.27 Å, 1 Cu at 2.32 to 2.34 Å (As–S–Cu 96 to 103°) and 2 Pb (1 at 2.81 to 2.84 and 1 at 3.22 to 3.38 Å). The shortest Cu–Cu distance is 3.63 Å.", "Formation energy: −0.418 eV per atom, from fcc Pb (space group Fm-3m), fcc Cu (space group Fm-3m), grey As (space group R-3m) and orthorhombic S₈ (space group Fddd).", "Magnetism: no moments.", "r²SCAN had relaxed the crystal to 23.15 Å³ per atom.", "Band gap (r²SCANh): 1.67 eV, indirect, from Γ to a point near k = (0, 0.17, 0). At their nearest, the two edges' k-points lie 0.13 Å⁻¹ apart. The least direct gap is 1.69 eV, at Γ. Spin–orbit coupling, which is left out, may narrow this gap. In our tests on 186 insulators with lead, pooled over methods from PBE and r²SCAN to hybrids and G₀W₀, it took 0.3 eV off the gap in the median, and up to 1.4. On this structure r²SCAN's gap is 1.07 eV, and its least direct gap is 1.09 eV. Here k is in the reciprocal axes of the conventional cell."]}, "run_times": {"this_calculation": ["The learned potential PET-MAD, first guess at the structure, which DFT may not use (24 atoms): 19 s on 4 vCPUs (AMD EPYC).", "r²SCAN single point, 2 runs (24 atoms, 3×3×3 k-mesh): 27 s and 92 s (spin-polarised) on 4 vCPUs (AMD EPYC).", "r²SCAN single point, 2 runs (24 atoms): 14 s (72 k-points) and 20 s (128 k-points) on 16 vCPUs (AMD EPYC).", "r²SCAN relaxation (24 atoms, 3×3×3 k-mesh, 7 steps): 48 s on 16 vCPUs (AMD EPYC).", "r²SCANh relaxation (24 atoms, 3×3×3 k-mesh, 4 steps): 8.8 min on 16 vCPUs (AMD EPYC).", "r²SCAN single point with band energies, 2 runs (24 atoms, 3×3×3 k-mesh): 15 s (bands at 11 k-points) and 26 s (bands at 42 k-points) on 16 vCPUs (AMD EPYC).", "r²SCAN single point with band energies (24 atoms, 3×3×3 k-mesh, bands at 7 k-points): 35 s on 4 vCPUs (AMD EPYC).", "r²SCANh single point with band energies (24 atoms, 36 k-points, bands at 5 k-points): 6.7 min on 32 vCPUs (Intel Xeon).", "Together these used 6.7 vCPU-hours."]}}